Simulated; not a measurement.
{"formula": "Zr6CuBi2", "space_group": "P-62m", "property": "electron–phonon coupling and superconductivity", "method": {"name": "Harmonic phonons and their coupling to the electrons by linear response in r²SCAN, without spin–orbit coupling, and then the isotropic Eliashberg equations, with an assumed μ* of 0.13, the conventional value (arXiv:cond-mat/9604124), which we take at the phonons' root mean square energy", "program": "dft", "known_error": "In our tests on 39 superconductors it gave 0.3 to 5.5 times the measured transition temperature, and typically 1.3 times, on 20 its λ was typically 1.5 times the value inferred from experiment, and a few metals that hardly superconduct, or don't, got transitions of up to 12 K."}, "notes": ["The mesh of phonons stands for a supercell 11 Å wide. The electrons' smearing of 0.4 eV, with which the phonons were calculated, can hide a weak charge-density wave. For the sums over the Fermi surface, the phonons and their coupling were interpolated onto a much denser mesh.", "The anisotropic transition temperature is from equations that let the gap vary over the Fermi surface, and follow the density of states away from the Fermi level.", "Spin–orbit coupling is left out, which may matter with Bi.", "A transition temperature of zero means that none was found down to 0.1 K."], "caution": "Some of these results are doubtful; see the notes after them.", "structure": {"cell": {"a": 7.82, "c": 3.814}, "sites": [["Zr", "3f", 0.3965, 0, 0], ["Zr", "3g", 0.7632, 0, 0.5], ["Cu", "1a", 0, 0, 0], ["Bi", "2d", "1/3", "2/3", 0.5]], "relaxed_in": "r²SCAN", "starting_structure": "a calculated one from the Materials Project"}, "values": {"electron_phonon_coupling_lambda": 0.36, "lambda_by_the_element_that_moves": {"Zr": 0.23, "Cu": 0.04, "Bi": 0.09}, "three_lowest_branches_share_of_lambda_percent": 17, "most_strongly_coupled_share_of_the_zone_that_gives_half_of_lambda_percent": 42, "superconducting_temperature_K": 0.0, "superconducting_temperature_at_other_mu_star_K": {"0.10": 0.31, "0.16": 0}, "superconducting_temperature_anisotropic_K": 0.12, "sommerfeld_coefficient_with_phonon_enhancement_mJ_per_K2_per_mol_of_formula_units": 22, "states_of_both_spins_at_fermi_level_per_eV_per_atom": 0.76, "plasma_energy_eV": 2.8, "root_mean_square_fermi_speed_1e6_m_per_s": 0.3, "coupling_weighted_logarithmic_mean_phonon_energy_meV": 15, "coupling_weighted_root_mean_square_phonon_energy_meV": 17, "lambda_times_mean_square_phonon_energy_meV2": 110, "phonon_energy_below_which_half_of_lambda_lies_meV": 17, "highest_phonon_energy_meV": 31}, "ground_state": {"method": "r²SCAN", "program": "dft", "energy_above_hull_meV_per_atom": 0, "magnetic_order": "none"}, "notes_on_the_results": {"notes": ["With an eighth of the points on the mesh for the Fermi surface, λ comes out 3% lower. The full mesh's density of states is within 3% of the converged one. The phonons' own mesh wasn't refined. At q = (0, 0, 0.5) and q = (0.5, 0, 0.5) in the reciprocal axes of the cell that is given, where a distortion would double the primitive cell, the phonons are merely interpolated, so an instability there could be missed."]}, "run_times": {"this_property": ["r²SCAN single point, 2 runs (9 atoms): 8 s (54 k-points) and 22 s (637 k-points) on 4 vCPUs (AMD EPYC).", "r²SCAN relaxation (9 atoms, 250 k-points, 3 steps): 20 s on 4 vCPUs (AMD EPYC).", "r²SCAN DFPT electron–phonon coupling with its ground state, Boltzmann resistivity and Eliashberg equations (9 atoms, 324 k-points, 12-point q-mesh, 6,144-point fine k- and q-mesh): 45 min on 60 vCPUs (AMD EPYC).", "Together these used 45 vCPU-hours."]}}